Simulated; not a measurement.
{"formula": "SrTaRuAs2", "space_group": "I-4m2", "property": "optical response and colour of a metal", "method": {"name": "r²SCAN", "program": "dft", "known_error": "In our tests on 21 metals, its reflectance near 633 nm missed the measured one by 4 percentage points in the median, but by 19 to 28 in copper, TiN and AuAl₂, and in an earlier test by 38 in VN."}, "notes": ["The spectrum is that of independent particles, without local fields or spin–orbit coupling. The free electrons' damping isn't calculated, but taken as 0.1 eV. The transitions between bands are smeared by 0.1 eV, and their lifetimes, which would smooth peaks and dips, are left out.", "A reflectance is a flat surface's at normal incidence, and the colour is that of its mirror reflection in daylight. They and ε are means over polarisations. The film is free-standing and has that mean ε, and the sunlight is AM1.5G. The sphere is far smaller than the wavelength, and a value for a range is a mean over photon energy. The dip is the lowest clear local minimum from 390 to 750 nm, and its place is only rough.", "The lowest plasmon is taken as the first energy at which ε₁ rises through zero with an ε₂ under 2, or under 5 if that zero is sharp. The strongest peak of energy loss can lie far higher. Over 8 eV ε₁ often grazes zero, so the plasmon can be many eV wide, and another zero could have counted. Its energy hasn't been tested against measurement."], "structure": {"cell": {"a": 3.949, "c": 13.546}, "sites": [["Sr", "2a", 0, 0, 0], ["Ta", "2c", 0, 0.5, 0.25], ["Ru", "2d", 0, 0.5, 0.75], ["As", "4e", 0, 0, 0.3711]], "relaxed_in": "r²SCAN", "starting_structure": "a calculated one from the Alexandria database"}, "values": {"unscreened_plasma_energy_of_free_electrons_eV": 2.81, "least_unscreened_plasma_energy_over_polarisations_eV": 1.2, "polarisation_of_plasmon_and_onset": "across c", "lowest_plasmon_eV": 16.72, "interband_onset_eV": null, "reflectance_percent": {"450 nm": 43, "550 nm": 40, "633 nm": 36, "650 nm": 36}, "permittivity_at_633_nm": {"ε1": 6.3, "ε2": 10}, "dip_in_reflectance": {"wavelength_nm": 620, "reflectance_percent": 36}, "interband_ε2": {"0.5 eV": 23, "0.75 eV": 17, "1 eV": 19, "1.25 eV": 21, "1.5 eV": 15, "2 eV": 9.9, "3 eV": 11, "5 eV": 7.7}, "colour_CIELAB": {"L*": 68, "a*": 1, "b*": -4, "C*": 5}, "sunlight_absorbed_by_an_opaque_piece_percent": 55, "daylight_through_a_10_nm_film_percent": 36, "width_of_hyperbolic_range_eV": 0.0, "absorption_of_a_small_sphere_in_water_um2_per_um3": {"400 to 700 nm": 13, "700 to 1350 nm": 6.8}, "mean_interband_ε2_from_800_to_2500_nm": 18}, "ground_state": {"method": "r²SCAN", "program": "dft", "energy_above_hull_meV_per_atom": 103, "magnetic_order": "none"}, "notes_on_the_results": {"notes": ["The free electrons' plasma energy is 2.81 eV (3.3 across c and 1.2 along c). The plasmon is given for light polarised across c, where the crystal conducts best. That polarisation's ε₁ first rises through zero at 0.77 eV, but with an ε₂ of 24 that is too damped to count as a plasmon. The lowest zero that is sharp, or has little loss, is the plasmon at 16.72 eV.", "Up to 8 eV, the mean ε₂ of the transitions between bands has local peaks of 15 at 2.8 eV, 13 at 4.8 eV and 9.3 at 6.8 eV. For light polarised across c, the ε₂ of the transitions between bands is already over 1 at 0.3 eV, the lowest energy that is looked at, so no onset is given. A clear window, in which it stays under 1 just above the plasmon, is looked for only where the plasmon lies under 5 eV.", "At 633 nm, depending on the polarisation, it reflects 35% across c and 38% along c, a contrast of 3 points.", "Between 0.5 and 5 eV, a small sphere of it in water absorbs with its most prominent peak at 4.33 eV, where its cross-section for each volume is 36 μm² per μm³ and ε is 0.35 + 8.0i for the polarisation that absorbs most. By 5 eV that cross-section has risen further, to 62. The sphere's plasmon needs ε₁ near −3.5 and a small ε₂.", "From 0.3 eV, the lowest energy that is looked at, to 0.77 eV, ε₁ is negative for one polarisation and positive for another, and that is the widest of several such stretches. But to count as hyperbolic it has to be larger in size than ε₂ in both, and no such range is 0.05 eV wide. Within that stretch it comes nearest at 0.33 eV, where ε is −69 + 71i across c and 13 + 13i along c."]}, "run_times": {"this_property": ["r²SCAN single point with independent-particle optics (5 atoms, 576 k-points, 81 bands, k·p interpolation between the k-points): 68 s on 4 vCPUs (Intel Xeon)."]}}